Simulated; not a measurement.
{"step": "CH3* → CH2* + H*", "face": "C54-TiSi₂(111)", "about": "Part of a network of reactions for the thermal atomic layer deposition of TiSi2 on itself. The slab was cut from the crystal at rev-vdW-DF2's lattice (a = 4.805, b = 8.267, c = 8.541 Å), and is 6.9 Å thick, with its lowest 42% of atoms held and Si outermost. In rev-vdW-DF2 it had the lowest surface energy of 26 endings of 9 low-index faces that aren't polar, each in its smallest cell, at chemical potentials midway between those of the film's equilibria with its two neighbouring solids. In rev-vdW-DF2's tests of this slab with Cl, CO and an adatom, a finer k-mesh than the energies' moved an energy of adsorption by up to 0.01 eV (1.1%), a wider cell (where the site was the same) by 0.006 eV (0.5%), and more held layers by 0.04 eV (3.5%), where the percentages are of those energies' mean size. The film is taken to be this form of the crystal, though it may grow in another, or be amorphous.", "method": "Plane-wave PAW DFT in our DFT code. rev-vdW-DF2 made the structures and vibrations, from starts that learned potentials proposed, and r²SCAN+rVV10, optB88-vdW and RPBE are single points on those structures. optB88-vdW is close kin to rev-vdW-DF2, so their agreement shows little, and RPBE has no dispersion, so it binds large fragments too weakly. A star marks what is adsorbed. Each fragment is alone in its cell on a clean face, where a film that grows is crowded and rough. Energies are electronic, with no zero-point energy unless they say so. The slab is Ti24Si48, with its lowest 30 atoms held, in a cell of 1.36 nm² by 22.5 Å, with a dipole correction. Its k-mesh is 2×2 shifted for structures and 3×3 for energies, which are extrapolated from a Gaussian smearing of 0.2 eV. Each energy had a search for lower electronic states. rev-vdW-DF2's also tested for a magnet, and the other methods have spin only where it found one. Wavenumbers are with the slab held still, so by the reduced mass the stretch of a bond to one of its atoms is too low, by up to about half where that atom is much the lighter. Reactants and products are each at their lowest found, and apart, from runs that aren't among those timed here. Atoms count as bonded within 1.22 times the sum of their covalent radii plus 0.1 Å, and hollows of different stacking aren't told apart.", "search": "The learned potential PET-MAD began 18 scans and 40 guesses with the bonds half made, and refined the lowest, which it also tried at 24 other places. Another learned potential climbed from 32 copies of the lowest tops. DFT tried 3 of the lowest paths, and a lower one may exist. Moves between sites and conformers are taken to be faster than the step. One calculator jumped between all these structures, which is the likely cause of any warning on its trajectory's energy.", "known_errors": ["Against 15 barriers of small molecules on Ru, Rh, Ir and NiAl, derived from measurements (three are those of functionals that match molecular beams, one of them RPBE), the mean absolute error was 0.41 eV (46% of the mean size) in rev-vdW-DF2, 0.50 (55%) in r²SCAN+rVV10, 0.35 (39%) in optB88-vdW and 0.16 (18%) in RPBE. On average rev-vdW-DF2 put the 7 from the gas 0.56 eV (77%) too low, the 5 splittings on the surface 0.29 eV (31%) too low and the 3 recombinations 0.28 eV (22%) too high. In rev-vdW-DF2, 29 differences between them of over 0.2 eV (0.87 on average) were 58% off, and 86% had the right sign. So rev-vdW-DF2 missed our pass mark (0.2 eV and 25%, with differences under 50% off and 85% right in sign). RPBE met it. Trends between faces are barely tested. No measured case had a halogen, a precursor or a large ligand, or was on Mo or a silicide.", "A random 162 steps were searched again on PET-MAD alone, about three times as hard and from another seed. In rev-vdW-DF2 its top was over 0.1 eV lower (about 14% of a typical barrier) in 24, and that much higher in 11. Only 10 of the lower ones were converged saddles that lead to the products, and those were at most 0.5 eV lower.", "As a test of the program alone, VASP made r²SCAN+rVV10 single points on the same structures for 1099 steps of smaller fragments without spin. Its barriers differed from our DFT code's by a mean 0.004 eV (0.6% of their mean size), and by at most 0.03."], "outcome": "The top is a saddle that was converged on DFT's forces, with a negative curvature along its mode. DFT relaxations from its two sides gave the structures before and after it. Those could stop at 0.05 eV/Å, so either may be a shelf and no true minimum.", "top_above_the_reactants_eV": {"rev-vdW-DF2": 0.87, "r²SCAN+rVV10": 0.9, "optB88-vdW": 0.91, "RPBE": 0.96, "range": "0.09 eV, 10% of their mean size (0.04 eV without RPBE)"}, "reaction_energy_eV": {"rev-vdW-DF2": 0.33, "r²SCAN+rVV10": 0.39, "optB88-vdW": 0.35, "RPBE": 0.55, "range": "0.22 eV, 54% of their mean size (0.06 eV without RPBE)", "signs": "agree"}, "rates": {"about": "By transition-state theory, at kT/h over the highest in free energy of the top and the two sides, with no tunnelling, diffusion or count of equivalent paths. Where two fragments meet, a constant is per site, and is to be multiplied by both coverages. The adsorbate's atoms vibrate harmonically on a rigid slab, with imaginary modes and those under 50 cm⁻¹ raised to that, which understates the entropy of what is loosely bound.", "°C": [200, 300, 400], "forward": {"rev-vdW-DF2_zero_point_change_to_the_top_eV": -0.14, "rev-vdW-DF2_prefactor_over_the_top_at_300_°C_per_s": "2.9e+12", "log10_rate_constant_per_s": {"rev-vdW-DF2": [4.6, 6.0, 7.0], "r²SCAN+rVV10": [4.3, 5.7, 6.8], "optB88-vdW": [4.3, 5.7, 6.8], "RPBE": [3.7, 5.2, 6.3], "range": [0.9, 0.8, 0.7], "range_without_RPBE": [0.3, 0.3, 0.2]}}, "backward": {"rev-vdW-DF2_zero_point_change_to_the_top_eV": -0.03, "rev-vdW-DF2_prefactor_over_the_top_at_300_°C_per_s": "1.4e+13", "log10_rate_constant_per_s": {"rev-vdW-DF2": [7.6, 8.6, 9.3], "r²SCAN+rVV10": [7.9, 8.8, 9.5], "optB88-vdW": [7.4, 8.5, 9.2], "RPBE": [9.0, 9.8, 10.4], "range": [1.6, 1.3, 1.2], "range_without_RPBE": [0.5, 0.3, 0.3]}}}, "in_rev-vdW-DF2": {"apart": {"CH3*": "C to 1 Si", "CH2*": "C to 2 Si and 1 Ti; H to 1 Ti", "H*": "H to 1 Si and 1 Ti"}, "along_the_path": {"before": {"eV_against_the_top_on_the_structures_mesh": -0.88, "parting_C1–H2_Å": 1.12, "bonded": "C to 1 Si"}, "top": {"eV_against_the_top_on_the_structures_mesh": 0.0, "parting_C1–H2_Å": 1.67, "bonded": "C to 1 Si and 1 Ti; H to 1 Si and 1 Ti"}, "after": {"eV_against_the_top_on_the_structures_mesh": -0.25, "parting_C1–H2_Å": 2.43, "bonded": "C to 1 Si and 1 Ti; H to 1 Si and 1 Ti"}}, "at_the_top": {"bonds_to_the_slab_Å": {"C1–Si(s)": [1.84], "C1–Ti(s)": [2.39], "H2–Si(s)": [1.82], "H2–Ti(s)": [1.83]}, "own_bonds_Å": {"C1–H3": 1.1, "C1–H4": 1.1}, "bader_charge_e": -1.19, "bader_charges_e": {"C1": -1.03, "H2": -0.25, "H3": 0.05, "H4": 0.04}, "work_function_eV": {"clean": 4.68, "with_it": 4.54}, "d_band_centre_of_the_bonded_atoms_when_clean_eV": 1.13, "largest_move_of_a_slab_atom_Å": 0.25, "wavenumbers_cm-1": "920i 182 299 589 609 688 764 886 1322 1499 2977 3055", "structure_Å": "C1 0.00 0.00 1.23; H2 1.52 0.13 0.54; H3 -0.47 0.86 1.72; H4 0.58 -0.60 1.95; Ti(s) 0.66 0.80 -0.92; Si(s) -1.02 -1.04 0.12; Si(s) 2.59 -0.69 -0.68"}}, "run_times": ["a search for a fragment's poses with the learned potential PET-MAD (76 atoms): 107 s on 16 vCPUs (AMD EPYC).", "a search for a step's saddles with the learned potential PET-MAD (76 atoms): 769 s on 16 vCPUs (AMD EPYC).", "rev-vdW-DF2 search for a saddle and its ends in our DFT code, with the learned potential PET-MAD choosing the steps (76 atoms): 647 s on 16 vCPUs (AMD EPYC).", "rev-vdW-DF2 relaxation of a slab in our DFT code (72 atoms): 25 s on 16 vCPUs (AMD EPYC).", "rev-vdW-DF2 single point on a slab in our DFT code, with a search for lower electronic states, 3 runs (72 to 76 atoms): 15 to 297 s each on 16 vCPUs (AMD EPYC).", "r²SCAN+rVV10 single point on a slab in our DFT code, with a search for lower electronic states, 2 runs (72 to 76 atoms): 68 to 158 s each on 16 vCPUs (AMD EPYC).", "optB88-vdW single point on a slab in our DFT code, with a search for lower electronic states, 2 runs (72 to 76 atoms): 23 to 58 s each on 16 vCPUs (AMD EPYC).", "RPBE single point on a slab in our DFT code, with a search for lower electronic states, 2 runs (72 to 76 atoms): 24 to 31 s each on 16 vCPUs (AMD EPYC).", "searches for saddles and their ends with a learned potential, and not DFT (76 atoms): 17 s on one shared H100.", "rev-vdW-DF2 force constants of an adsorbate by finite differences in our DFT code (76 atoms): 262 s on 16 vCPUs (AMD EPYC)."]}